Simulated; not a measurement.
{"formula": "CdZnSi2As4", "space_group": "I-4", "property": "Seebeck coefficient against doping and temperature", "of": {"carriers": "holes"}, "method": {"name": "Boltzmann equation at a constant relaxation time, on HSE06's bands with spin–orbit coupling, as our own script fitted them to its levels and r²SCAN's", "program": "The DFT code and BoltzTraP2 26.3.1"}, "notes": ["BoltzTraP2 interpolated the bands from 338 k-points that symmetry leaves distinct, and misses further points near the edges by about 2 meV.", "Each mass is that of one parabolic band with as many holes and the same conductivity or Seebeck coefficient.", "The values without an axis are for grains of all orientations side by side.", "While one sign of carrier conducts, the coefficient depends on how the relaxation time changes with energy, and not on its length. The second set of values has scattering in proportion to the density of states, which in doped crystals missed measurements by more, nearly always falling short, and sometimes had the wrong sign.", "Doping only moves the Fermi level in the static crystal's bands, which is crude at 10²¹ per cm³. Phonon drag and polarons are left out, and whether the crystal can be so doped or so heated isn't calculated.", "The remaining notes are on the crystal's structure and ground state.", "The gap in r²SCAN is typically 20 to 30% too narrow, by our tests."], "caution": "Some of these results are doubtful; see the notes after them.", "structure": {"cell": {"a": 5.754, "c": 10.965}, "sites": [["Cd", "2a", 0, 0, 0], ["Zn", "2c", 0, 0.5, 0.25], ["Si", "2b", 0, 0, 0.5], ["Si", "2d", 0, 0.5, 0.75], ["As", "8g", 0.2232, 0.2391, 0.63]], "relaxed_in": "r²SCAN", "starting_structure": "a calculated one from the Open Quantum Materials Database"}, "values": {"net_doping_per_cm3": [1e+18, 1e+19, 1e+20, 1e+21], "seebeck_coefficient_microvolt_per_K": {"300 K": [424, 246, 120, 47], "600 K": [577, 382, 210, 92], "900 K": [661, 464, 277, 129]}, "seebeck_coefficient_with_scattering_by_density_of_states_microvolt_per_K": {"300 K": [306, 134, 49, 9], "600 K": [447, 256, 105, 21], "900 K": [533, 337, 161, 41]}, "seebeck_coefficient_by_axis_microvolt_per_K": {"a": {"300 K": [441, 258, 119, 47], "600 K": [580, 385, 209, 92], "900 K": [661, 464, 276, 129]}, "c": {"300 K": [400, 226, 121, 47], "600 K": [571, 378, 212, 92], "900 K": [661, 465, 279, 129]}}, "conductivity_over_relaxation_time_1e18_per_ohm_m_s": {"300 K": [0.066, 0.63, 5.6, 44], "600 K": [0.055, 0.55, 5.2, 41], "900 K": [0.048, 0.48, 4.6, 38]}, "conductivity_over_relaxation_time_by_axis_1e18_per_ohm_m_s": {"a": {"300 K": [0.059, 0.58, 5.5, 41], "600 K": [0.053, 0.52, 5.0, 39], "900 K": [0.046, 0.46, 4.4, 36]}, "c": {"300 K": [0.081, 0.72, 5.7, 48], "600 K": [0.06, 0.59, 5.5, 45], "900 K": [0.052, 0.51, 5.0, 41]}}, "undoped_seebeck_coefficient_microvolt_per_K": {"900 K": -407}, "undoped_seebeck_coefficient_with_scattering_by_density_of_states_microvolt_per_K": {"900 K": -816}, "undoped_seebeck_coefficient_by_axis_microvolt_per_K": {"a": {"900 K": -460}, "c": {"900 K": -290}}, "undoped_conductivity_over_relaxation_time_1e18_per_ohm_m_s": {"900 K": 0.0002}, "undoped_conductivity_over_relaxation_time_by_axis_1e18_per_ohm_m_s": {"a": {"900 K": 0.00021}, "c": {"900 K": 0.00018}}, "undoped_carriers_of_each_sign_per_cm3": {"900 K": 1300000000000000.0}, "fermi_level_below_the_valence_band_top_eV": {"300 K": [-0.05, 0.01, 0.11, 0.32], "600 K": [-0.19, -0.06, 0.08, 0.3], "900 K": [-0.36, -0.18, 0.01, 0.27]}, "conductivity_mass_in_electron_masses": {"300 K": [0.43, 0.45, 0.51, 0.65], "600 K": [0.51, 0.52, 0.55, 0.68], "900 K": [0.59, 0.59, 0.61, 0.74]}, "seebeck_mass_in_electron_masses": {"300 K": [0.58, 0.66, 0.97, 1.6], "600 K": [0.95, 0.98, 1.1, 1.6], "900 K": [1.2, 1.2, 1.3, 1.7]}, "highest_power_factor_over_relaxation_time_1e10_W_per_m_K2_s": {"300 K": 9.7, "600 K": 35, "900 K": 63}, "doping_at_that_power_factor_per_cm3": {"300 K": 1e+21, "600 K": 1e+21, "900 K": 1e+21}, "seebeck_coefficient_at_that_power_factor_microvolt_per_K": {"300 K": 47, "600 K": 92, "900 K": 129}, "with_a_coefficient_of_at_least_100_microvolt_per_K": {"highest_power_factor_over_relaxation_time_1e10_W_per_m_K2_s": {"300 K": 8.7, "600 K": 35}, "doping_at_that_power_factor_per_cm3": {"300 K": 2e+20, "600 K": 8e+20}, "seebeck_coefficient_at_that_power_factor_microvolt_per_K": {"300 K": 100, "600 K": 101}}, "gap_of_these_bands_eV": 1.62}, "ground_state": {"method": "r²SCAN", "program": "dft", "energy_above_hull_meV_per_atom": 12, "magnetic_order": "none"}, "notes_on_the_results": {"notes": ["The bands are r²SCAN's, corrected by a fit to HSE06's own levels at 37 k-points. Near the edges the fit misses a point that is left out of it by about 3 meV, on average.", "The bands have a gap of 1.62 eV, against a gap of 1.24 eV in r²SCAN with spin–orbit coupling.", "Within 0.3 eV of their top, the valence bands have maxima at Γ (one valley) and at Γ (one valley, 0.09 eV lower).", "The undoped values hang on the gap, and the coefficient above all on the assumption that electrons and holes have the same relaxation time. At 900 K they hold only for a perfect crystal, since a real one's defects can outnumber so few carriers. At 900 K the coefficient can be tens of μV/K off, since the sums count no state over 18 kT from the Fermi level. At 300 and 600 K the gap is too wide for the sums to give them.", "The highest power factor is sought among the dopings of 10¹⁷ to 10²¹ per cm³ that give the coefficient the carriers' own sign, and leave the Fermi level within 0.5 eV of the gap. At 300, 600 and 900 K it is still rising at one of those limits. At 300 and 600 K its coefficient is under 100 μV/K in size, so the carriers' own conduction of heat would leave a poor thermoelectric."], "on_the_method": {"known_error": "In our only tests with gaps over 1 eV in r²SCAN, on three oxides and TiCoSb, whose gaps reach 2.2 eV, it fell short of all 14 measured coefficients, typically by a third."}}, "run_times": {"this_property": ["r²SCAN+SOC single point with band energies, 6 runs (8 atoms, 4×4×4 k-mesh): from 11 s (bands at 14 k-points) to 40 s (bands at 138 k-points) on 16 vCPUs (AMD EPYC), summing to 2.6 min.", "r²SCAN+SOC single point with band energies, 3 runs (8 atoms, 4×4×4 k-mesh): from 19 s to 32 s (both of those: bands at 6 k-points) on 4 vCPUs (AMD EPYC), summing to 80 s.", "Gaussian-process model of a hybrid's correction to the bands, 3 runs: 1 to 2 s each on 4 vCPUs (AMD EPYC), summing to 5 s.", "HSE06+SOC single point with band energies, 2 runs (8 atoms, 3×3×3 k-mesh, light settings): 2.0 min (bands at 13 k-points) and 2.8 min (bands at 18 k-points) on 16 vCPUs (AMD EPYC).", "BoltzTraP2, band interpolation and Boltzmann transport (8 atoms, 14 bands, 338 irreducible k-points): 14 s on 4 vCPUs (AMD EPYC).", "BoltzTraP2, band interpolation and search for valleys (8 atoms, 14 bands, 338 irreducible k-points): 12 s on 4 vCPUs (AMD EPYC).", "Together these used 2.1 vCPU-hours."]}}